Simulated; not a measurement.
{"series": "Metals through monolayer 1H-MoS₂ with a vacancy of one Mo and all its six S neighbours", "what_changes": "the metal", "about": "These values are gathered from the members' own records, and the series may have further members that aren't given here. A pair of members is compared in the methods that have both. The methods disagree on it if two put it in opposite orders, each by more than any stated margin, and it's otherwise too close to tell if one is within that margin. Signs are counted likewise. A percentage is null where the mean size is within the margin. Agreement between methods doesn't show that they're right.", "quantities": [{"quantity": "the barrier for one neutral atom to pass through, from where it lands on the upper face (0 where it falls into the opening; a low one can hide a deep trap, as it leaves out the energy to get away), in eV", "methods_and_checks": ["Plane-wave PAW DFT in our DFT code, on a neutral, free-standing sheet. r²SCAN+rVV10 (in TaS₂ and NbS₂, rev-vdW-DF2) relaxed the minima and paths, which the learned potential PET-MAD-S 1.6 proposed, and the other functionals are single points at its structures. The barriers are unchecked, as we found no measured one for a metal's passage through a known opening. Against related measurements, mostly on supported sheets or bulk crystals, r²SCAN+rVV10 missed two of our marks. Taking a top under the free atom's energy plus 0.3 eV as passable, it gave 4 of 5 reported outcomes (3 of them inferred with DFT's help), but not the only one that was blocked, Au at bilayer silica. For K on graphene it gave a binding 46% (0.46 eV) stronger, and a height just over 7% lower, than those on graphite, against marks of 25% and 7%. It met our marks on 6 bond lengths in graphene's holes (1.2% off on average; 4 are EXAFS fits of N-doped carbon powders) and on adatoms' sites and magnetism (5 of 6 right, but not Co's site). The search can miss a lower path or minimum. A second one, with other random starts and twice the effort, moved 5 of 58 random cases' barriers by over 0.1 eV: one down by 0.4 eV (53%), and four up by 8 to 14%. Another learned potential led DFT to a barrier over 0.1 eV lower in 2 of 27 (by 4 to 5%), and to such a deeper minimum in 1 of 28 (by 7% of its binding). Cells about twice as large moved 10 barriers by 0.05 eV on average (1.5% of their mean, but 45% of the smallest), and their binding energies by up to 7%, though the cases that depend most on the k-mesh weren't among them. In 4 cases VASP, on the same structures, differed by up to 0.02 eV in the barrier (at most 8%) and up to 0.13 eV in the binding energy (29% of that one)."], "members": [{"member": "Li", "note": "A negative barrier means that those single points put the top's structure under the landing's, so that they show no barrier at that structure. In r²SCAN+rVV10 the opening holds the atom 1.5 eV more tightly than the perfect sheet does, so getting away costs more than passing. ", "r²SCAN+rVV10": 0.06, "HSE06+rVV10": -0.07, "rev-vdW-DF2": 0.06, "RPBE": 0.06}, {"member": "Na", "note": "In r²SCAN+rVV10 the opening holds the atom 1.7 eV more tightly than the perfect sheet does, so getting away costs more than passing. ", "r²SCAN+rVV10": 0.51, "HSE06+rVV10": 0.36, "rev-vdW-DF2": 0.43, "RPBE": 0.55}, {"member": "Al", "note": "From above the atom relaxes as far as it does from below, so no barrier was found on the way in. What holds it back is the depth of its minimum. In r²SCAN+rVV10 the opening holds the atom 5.3 eV more tightly than the perfect sheet does, so getting away costs more than passing. ", "r²SCAN+rVV10": 0.0}, {"member": "K", "r²SCAN+rVV10": 1.62, "HSE06+rVV10": 1.34, "rev-vdW-DF2": 1.38, "RPBE": 1.74}, {"member": "Ca", "note": "In r²SCAN+rVV10 the opening holds the atom 3.8 eV more tightly than the perfect sheet does, so getting away costs more than passing. ", "r²SCAN+rVV10": 0.81, "HSE06+rVV10": 0.54, "rev-vdW-DF2": 0.67, "RPBE": 0.84}, {"member": "Ti", "note": "A negative barrier means that those single points put the top's structure under the landing's, so that they show no barrier at that structure. In r²SCAN+rVV10 the cell's moment is 2 μB at the upper landing and 0 at the top, so the barrier assumes that the spin changes freely on the way. In r²SCAN+rVV10 the opening holds the atom 4.4 eV more tightly than the perfect sheet does, so getting away costs more than passing. The top is a crossing of two electronic states, and not a smooth saddle. Other functionals would put that crossing elsewhere, so their single points there are probably too low. ", "r²SCAN+rVV10": 0.24, "HSE06+rVV10": -0.23, "rev-vdW-DF2": 0.22, "RPBE": 0.38}, {"member": "V", "note": "From above the atom relaxes as far as it does from below, so no barrier was found on the way in. What holds it back is the depth of its minimum. Another drop stopped further out, at a height of 2.1 Å and 1.7 eV higher in r²SCAN+rVV10, and the hop in from there wasn't climbed. In r²SCAN+rVV10 the opening holds the atom 3.8 eV more tightly than the perfect sheet does, so getting away costs more than passing. ", "r²SCAN+rVV10": 0.0}, {"member": "Cr", "note": "From above the atom relaxes as far as it does from below, so no barrier was found on the way in. What holds it back is the depth of its minimum. In r²SCAN+rVV10 the opening holds the atom 3.8 eV more tightly than the perfect sheet does, so getting away costs more than passing. ", "r²SCAN+rVV10": 0.0}, {"member": "Fe", "note": "From above the atom relaxes as far as it does from below, so no barrier was found on the way in. What holds it back is the depth of its minimum. In r²SCAN+rVV10 the opening holds the atom 3.7 eV more tightly than the perfect sheet does, so getting away costs more than passing. ", "r²SCAN+rVV10": 0.0}, {"member": "Ni", "note": "From above the atom relaxes as far as it does from below, so no barrier was found on the way in. What holds it back is the depth of its minimum. Another drop stopped further out, at a height of 2.1 Å and 1.8 eV higher in r²SCAN+rVV10, and the hop in from there wasn't climbed. In r²SCAN+rVV10 the opening holds the atom 2.2 eV more tightly than the perfect sheet does, so getting away costs more than passing. ", "r²SCAN+rVV10": 0.0}, {"member": "Cu", "note": "From above the atom relaxes as far as it does from below, so no barrier was found on the way in. What holds it back is the depth of its minimum. In r²SCAN+rVV10 the opening holds the atom 3.3 eV more tightly than the perfect sheet does, so getting away costs more than passing. ", "r²SCAN+rVV10": 0.0}, {"member": "Zn", "note": "From above the atom relaxes as far as it does from below, so no barrier was found on the way in. What holds it back is the depth of its minimum. In r²SCAN+rVV10 the opening holds the atom 3.8 eV more tightly than the perfect sheet does, so getting away costs more than passing. ", "r²SCAN+rVV10": 0.0}, {"member": "Ga", "note": "From above the atom relaxes as far as it does from below, so no barrier was found on the way in. What holds it back is the depth of its minimum. In r²SCAN+rVV10 the opening holds the atom 4.8 eV more tightly than the perfect sheet does, so getting away costs more than passing. ", "r²SCAN+rVV10": 0.0}, {"member": "Sr", "note": "In r²SCAN+rVV10 the opening holds the atom 3.9 eV more tightly than the perfect sheet does, so getting away costs more than passing. ", "r²SCAN+rVV10": 1.35, "HSE06+rVV10": 1.09, "rev-vdW-DF2": 1.02, "RPBE": 1.31}, {"member": "Y", "note": "In r²SCAN+rVV10 the opening holds the atom 5.4 eV more tightly than the perfect sheet does, so getting away costs more than passing. ", "r²SCAN+rVV10": 0.92, "HSE06+rVV10": 0.9, "rev-vdW-DF2": 0.54, "RPBE": 0.74}, {"member": "Zr", "note": "In r²SCAN+rVV10 the opening holds the atom 5.7 eV more tightly than the perfect sheet does, so getting away costs more than passing. The program couldn't confirm that the top is a first-order saddle. The finer k-mesh moved r²SCAN+rVV10's barrier from 0.53 to 0.44 eV, so it probably depends on the cell's size too. ", "r²SCAN+rVV10": 0.44, "HSE06+rVV10": 0.23, "rev-vdW-DF2": 0.2, "RPBE": 0.41}, {"member": "Mo", "note": "In r²SCAN+rVV10 the opening holds the atom 5.3 eV more tightly than the perfect sheet does, so getting away costs more than passing. ", "r²SCAN+rVV10": 0.55, "HSE06+rVV10": 0.31, "rev-vdW-DF2": 0.7, "RPBE": 0.78}, {"member": "Pd", "note": "From above the atom relaxes as far as it does from below, so no barrier was found on the way in. What holds it back is the depth of its minimum. In r²SCAN+rVV10 the opening holds the atom 3.1 eV more tightly than the perfect sheet does, so getting away costs more than passing. ", "r²SCAN+rVV10": 0.0}, {"member": "Ag", "note": "From above the atom relaxes as far as it does from below, so no barrier was found on the way in. What holds it back is the depth of its minimum. In r²SCAN+rVV10 the opening holds the atom 3.8 eV more tightly than the perfect sheet does, so getting away costs more than passing. ", "r²SCAN+rVV10": 0.0}, {"member": "In", "note": "From above the atom relaxes as far as it does from below, so no barrier was found on the way in. What holds it back is the depth of its minimum. In r²SCAN+rVV10 the opening holds the atom 4.9 eV more tightly than the perfect sheet does, so getting away costs more than passing. ", "r²SCAN+rVV10": 0.0}, {"member": "Sn", "note": "From above the atom relaxes as far as it does from below, so no barrier was found on the way in. What holds it back is the depth of its minimum. In r²SCAN+rVV10 the opening holds the atom 6.3 eV more tightly than the perfect sheet does, so getting away costs more than passing. ", "r²SCAN+rVV10": 0.0}, {"member": "Sb", "note": "From above the atom relaxes as far as it does from below, so no barrier was found on the way in. What holds it back is the depth of its minimum. In r²SCAN+rVV10 the opening holds the atom 6.6 eV more tightly than the perfect sheet does, so getting away costs more than passing. ", "r²SCAN+rVV10": 0.0}, {"member": "Cs", "note": "In r²SCAN+rVV10 the cell's moment is 5 μB at the upper landing and 1 at the top, so the barrier assumes that the spin changes freely on the way. ", "r²SCAN+rVV10": 1.93, "HSE06+rVV10": 1.79, "rev-vdW-DF2": 1.41, "RPBE": 1.94}, {"member": "Hf", "note": "A negative barrier means that those single points put the top's structure under the landing's, so that they show no barrier at that structure. In r²SCAN+rVV10 the opening holds the atom 6.3 eV more tightly than the perfect sheet does, so getting away costs more than passing. The finer k-mesh moved r²SCAN+rVV10's barrier from 0.55 to 0.43 eV, so it probably depends on the cell's size too. ", "r²SCAN+rVV10": 0.43, "HSE06+rVV10": -0.17, "rev-vdW-DF2": 0.26, "RPBE": 0.56}, {"member": "Ta", "note": "In r²SCAN+rVV10 the opening holds the atom 6.7 eV more tightly than the perfect sheet does, so getting away costs more than passing. ", "r²SCAN+rVV10": 0.89, "HSE06+rVV10": 0.57, "rev-vdW-DF2": 0.78, "RPBE": 1.02}, {"member": "Ir", "note": "From above the atom relaxes as far as it does from below, so no barrier was found on the way in. What holds it back is the depth of its minimum. In r²SCAN+rVV10 the opening holds the atom 5.1 eV more tightly than the perfect sheet does, so getting away costs more than passing. ", "r²SCAN+rVV10": 0.0}, {"member": "Pt", "note": "From above the atom relaxes as far as it does from below, so no barrier was found on the way in. What holds it back is the depth of its minimum. In r²SCAN+rVV10 the opening holds the atom 4.8 eV more tightly than the perfect sheet does, so getting away costs more than passing. ", "r²SCAN+rVV10": 0.0}, {"member": "Au", "note": "From above the atom relaxes as far as it does from below, so no barrier was found on the way in. What holds it back is the depth of its minimum. In r²SCAN+rVV10 the opening holds the atom 4.9 eV more tightly than the perfect sheet does, so getting away costs more than passing. ", "r²SCAN+rVV10": 0.0}, {"member": "Pb", "note": "From above the atom relaxes as far as it does from below, so no barrier was found on the way in. What holds it back is the depth of its minimum. In r²SCAN+rVV10 the opening holds the atom 5.7 eV more tightly than the perfect sheet does, so getting away costs more than passing. ", "r²SCAN+rVV10": 0.0}, {"member": "Bi", "note": "From above the atom relaxes as far as it does from below, so no barrier was found on the way in. What holds it back is the depth of its minimum. In r²SCAN+rVV10 the opening holds the atom 6.0 eV more tightly than the perfect sheet does, so getting away costs more than passing. ", "r²SCAN+rVV10": 0.0}]}, {"quantity": "the atom's binding energy in the deepest minimum that was found at the opening with the sheet's atoms in their places, from the free atom (positive where it binds), in eV", "methods_and_checks": ["Plane-wave PAW DFT in our DFT code, on a neutral, free-standing sheet. r²SCAN+rVV10 (in TaS₂ and NbS₂, rev-vdW-DF2) relaxed the minima and paths, which the learned potential PET-MAD-S 1.6 proposed, and the other functionals are single points at its structures. The barriers are unchecked, as we found no measured one for a metal's passage through a known opening. Against related measurements, mostly on supported sheets or bulk crystals, r²SCAN+rVV10 missed two of our marks. Taking a top under the free atom's energy plus 0.3 eV as passable, it gave 4 of 5 reported outcomes (3 of them inferred with DFT's help), but not the only one that was blocked, Au at bilayer silica. For K on graphene it gave a binding 46% (0.46 eV) stronger, and a height just over 7% lower, than those on graphite, against marks of 25% and 7%. It met our marks on 6 bond lengths in graphene's holes (1.2% off on average; 4 are EXAFS fits of N-doped carbon powders) and on adatoms' sites and magnetism (5 of 6 right, but not Co's site). The search can miss a lower path or minimum. A second one, with other random starts and twice the effort, moved 5 of 58 random cases' barriers by over 0.1 eV: one down by 0.4 eV (53%), and four up by 8 to 14%. Another learned potential led DFT to a barrier over 0.1 eV lower in 2 of 27 (by 4 to 5%), and to such a deeper minimum in 1 of 28 (by 7% of its binding). Cells about twice as large moved 10 barriers by 0.05 eV on average (1.5% of their mean, but 45% of the smallest), and their binding energies by up to 7%, though the cases that depend most on the k-mesh weren't among them. In 4 cases VASP, on the same structures, differed by up to 0.02 eV in the barrier (at most 8%) and up to 0.13 eV in the binding energy (29% of that one)."]}]}